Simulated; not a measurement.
{"formula": "Ca8Pd2Au", "space_group": "Cm", "property": "Mössbauer parameters", "of": {"nucleus": "197Au"}, "method": {"name": "r²SCAN", "program": "dft", "known_error": "Those of linear gold(I) were 11 to 38% too small, and those of square-planar gold(III) up to 1.9 mm/s off, most of all where the measured one is near zero."}, "notes": ["Spin–orbit coupling is left out, which can move the gradients at and beside Au. In our tests it moved some heavy elements' by next to nothing, and Bi's in Bi₂Se₃ by over half.", "The line was fitted to shifts from −1.47 to +2.45 mm/s, so one outside that range may be further off."], "values": {"sites": {"Au": {"isomer_shift_mm_per_s": null, "quadrupole_splitting_mm_per_s": -0.8, "Vzz_1e21_V_per_m2": -7.2, "asymmetry": 0.56, "Vzz_axis": "towards a neighbouring Ca"}}}, "structure": {"cell": {"a": 8.793, "b": 13.13, "c": 6.299, "beta": 107.75}, "sites": [["Ca", "2a", 0, 0, 0], ["Ca", "2a", 0.2768, 0, 0.6162], ["Ca", "4b", 0.132, 0.2829, 0.7971], ["Ca", "4b", 0.3426, 0.3678, 0.3914], ["Ca", "4b", 0.4295, 0.1341, 0.1962], ["Pd", "4b", 0.1428, 0.1866, 0.3175], ["Au", "2a", 0.6346, 0, 0.9922]], "relaxed_in": "r²SCAN", "starting_structure": "a calculated one from the Alexandria database"}, "ground_state": {"method": "r²SCAN", "program": "dft", "energy_above_hull_meV_per_atom": 75, "magnetic_order": "none"}, "notes_on_the_results": {"notes": ["The parameters are for atoms at rest. Velocities are for the γ ray of 77.3 keV. The splitting has the sign of eQVzz, for the ground level's tabulated quadrupole moment Q of +547 mb (Stone, IAEA, INDC(NDS)-0833, 2021).", "At Au the isomer shift comes out as +6.90 mm/s.", "By Löwdin's projections in the DFT code, Au's d orbitals hold 9.69 electrons, and dxy + dx²−y² − (dxz + dyz)/2 − dz² is 0.00, with z along the axis of Vzz. These counts move charge from anions to cations, so they compare only between sites with like neighbours, and to about 0.03 electron. A positive imbalance makes Vzz more positive, but uneven p orbitals, which aren't counted, often outweigh it.", "The isomer shift is against a source in Pt, from the density at the nucleus by a straight line that is fitted to the measured shifts of 12 sites. It misses those by nearly a fifth of their range, so the shift isn't given as a value."]}, "run_times": {"this_property": ["r²SCAN single point with electric field gradients (11 atoms, 576 k-points): 6.9 min on 4 vCPUs (Intel Xeon).", "r²SCAN single point with electric field gradients on a coarser k-mesh as a check (11 atoms, 270 k-points): 93 s on 4 vCPUs (Intel Xeon).", "r²SCAN single point (11 atoms, 270 k-points): 32 s on 16 vCPUs (AMD EPYC).", "Together these used 42 vCPU-minutes."]}}